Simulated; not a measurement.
{"series": "Al(N(CH3)2)2* + TiBr4* → Al(N(CH3)2)2Br* + TiBr3*, on the clean faces of conductors", "what_changes": "the face", "about": "These values are gathered from the members' own records, and the series may have further members that aren't given here. A pair of members is compared in the methods that have both. The methods disagree on it if two put it in opposite orders, each by more than any stated margin, and it's otherwise too close to tell if one is within that margin. Signs are counted likewise. A percentage is null where the mean size is within the margin. Agreement between methods doesn't show that they're right.", "quantities": [{"quantity": "the reaction's energy, in eV", "methods_and_checks": ["Plane-wave PAW DFT. rev-vdW-DF2 made the structures and vibrations, from starts that learned potentials proposed, and r²SCAN+rVV10, optB88-vdW and RPBE are single points on those structures. optB88-vdW is close kin to rev-vdW-DF2, so their agreement shows little, and RPBE has no dispersion, so it binds large fragments too weakly. A star marks what is adsorbed. Each fragment is alone in its cell on a clean face, where a film that grows is crowded and rough. Energies are electronic, with no zero-point energy unless they say so. Against 9 binding energies of H, O and small molecules on Ru, Rh and Ir, derived from measurements, the mean absolute error was 0.33 eV (29% of the mean size) in rev-vdW-DF2, 0.49 (43%) in r²SCAN+rVV10, 0.33 (29%) in optB88-vdW and 0.29 (25%) in RPBE. In rev-vdW-DF2, all of them were too strong. RPBE's error is mostly that of NH₃ and two alkanes, which it binds too weakly or not at all. In rev-vdW-DF2, 7 differences between them of over 0.2 eV (0.61 on average) were 25% off, and 100% had the right sign. So rev-vdW-DF2 missed our pass mark (0.2 eV and 25%, with differences under 50% off and 85% right in sign). Trends between faces are barely tested. No measured case had a halogen, a precursor or a large ligand, or was on Mo or a compound. In all 26 whole reactions that were checked against tabulated enthalpies (of metal halides, carbonyls and RuO₄), all four methods put the way from the gaseous precursor to the film too far uphill, by a mean 1.6 to 1.9 eV a molecule (47% to 57% of the mean size). Their spread doesn't show this error, and how it's shared among the steps is unknown."], "members": [{"member": "Al₃Ti(110)", "note": "TiBr4* has a moment in r²SCAN+rVV10 that differs from rev-vdW-DF2's by over 2 μB, so that energy may include the slab's own magnetism. TiBr4* had the program's warning on its electronic state: unconfirmed state. TiBr3* has a moment in r²SCAN+rVV10 that differs from rev-vdW-DF2's by over 2 μB, so that energy may include the slab's own magnetism. TiBr3* had the program's warning on its electronic state: unconfirmed state.", "rev-vdW-DF2": -0.06, "r²SCAN+rVV10": -0.16, "optB88-vdW": -0.1, "RPBE": -0.03}, {"member": "γ-TiAl(110)", "note": "TiBr3* has a moment, but r²SCAN+rVV10 would make the whole slab a magnet. So that method ran without spin, and its energy includes rev-vdW-DF2's change with spin, of -0.00 eV. TiBr3* has a moment in RPBE that differs from rev-vdW-DF2's by over 2 μB, so that energy may include the slab's own magnetism.", "rev-vdW-DF2": 0.02, "r²SCAN+rVV10": 0.03, "optB88-vdW": -0.01, "RPBE": 0.02}], "agreement": {"margin": 0.05, "all methods but RPBE": {"on_each_member's_sign": {"agree": 1, "disagree": 0, "too_close_to_tell": 1}, "on_each_pair's_order": {"agree": 1, "disagree": 0}}, "all methods": {"on_each_member's_sign": {"agree": 0, "disagree": 0, "too_close_to_tell": 2}, "on_each_pair's_order": {"agree": 0, "disagree": 0, "too_close_to_tell": 1}}, "r²SCAN+rVV10 against rev-vdW-DF2": {"on_each_member's_sign": {"agree": 1, "disagree": 0, "too_close_to_tell": 1}, "on_each_pair's_order": {"agree": 1, "disagree": 0}, "mean_difference": -0.045, "mean_absolute_difference_as_percent_of_the_mean_size": null, "mean_absolute_difference_in_changes_between_members_as_percent_of_their_mean_size": 137.5}, "optB88-vdW against rev-vdW-DF2": {"on_each_member's_sign": {"agree": 1, "disagree": 0, "too_close_to_tell": 1}, "on_each_pair's_order": {"agree": 1, "disagree": 0}, "mean_difference": -0.035, "mean_absolute_difference_as_percent_of_the_mean_size": null, "mean_absolute_difference_in_changes_between_members_as_percent_of_their_mean_size": 12.5}, "RPBE against rev-vdW-DF2": {"on_each_member's_sign": {"agree": 0, "disagree": 0, "too_close_to_tell": 2}, "on_each_pair's_order": {"agree": 0, "disagree": 0, "too_close_to_tell": 1}, "mean_difference": 0.015, "mean_absolute_difference_as_percent_of_the_mean_size": null, "mean_absolute_difference_in_changes_between_members_as_percent_of_their_mean_size": 37.5}}}, {"quantity": "the barrier, as the rise from the reactants to the highest of them, the top and the products, in eV", "methods_and_checks": ["Plane-wave PAW DFT. rev-vdW-DF2 made the structures and vibrations, from starts that learned potentials proposed, and r²SCAN+rVV10, optB88-vdW and RPBE are single points on those structures. optB88-vdW is close kin to rev-vdW-DF2, so their agreement shows little, and RPBE has no dispersion, so it binds large fragments too weakly. A star marks what is adsorbed. Each fragment is alone in its cell on a clean face, where a film that grows is crowded and rough. Energies are electronic, with no zero-point energy unless they say so. Against 15 barriers of small molecules on Ru, Rh, Ir and NiAl, derived from measurements (three are those of functionals that match molecular beams, one of them RPBE), the mean absolute error was 0.41 eV (46% of the mean size) in rev-vdW-DF2, 0.50 (55%) in r²SCAN+rVV10, 0.35 (39%) in optB88-vdW and 0.16 (18%) in RPBE. On average rev-vdW-DF2 put the 7 from the gas 0.56 eV (77%) too low, the 5 splittings on the surface 0.29 eV (31%) too low and the 3 recombinations 0.28 eV (22%) too high. In rev-vdW-DF2, 29 differences between them of over 0.2 eV (0.87 on average) were 58% off, and 86% had the right sign. So rev-vdW-DF2 missed our pass mark (0.2 eV and 25%, with differences under 50% off and 85% right in sign). RPBE met it. Trends between faces are barely tested. No measured case had a halogen, a precursor or a large ligand, or was on Mo or a silicide. In all 26 whole reactions that were checked against tabulated enthalpies (of metal halides, carbonyls and RuO₄), all four methods put the way from the gaseous precursor to the film too far uphill, by a mean 1.6 to 1.9 eV a molecule (47% to 57% of the mean size). Their spread doesn't show this error, and how it's shared among the steps is unknown."], "members": [{"member": "Al₃Ti(110)", "note": "TiBr4* has a moment in r²SCAN+rVV10 that differs from rev-vdW-DF2's by over 2 μB, so that energy may include the slab's own magnetism. TiBr4* had the program's warning on its electronic state: unconfirmed state. TiBr3* has a moment in r²SCAN+rVV10 that differs from rev-vdW-DF2's by over 2 μB, so that energy may include the slab's own magnetism. TiBr3* had the program's warning on its electronic state: unconfirmed state. The top has a moment in r²SCAN+rVV10 that differs from rev-vdW-DF2's by over 2 μB, so that energy may include the slab's own magnetism.", "rev-vdW-DF2": 0.41, "r²SCAN+rVV10": 0.45, "optB88-vdW": 0.38, "RPBE": 0.65}, {"member": "γ-TiAl(110)", "note": "TiBr3* has a moment, but r²SCAN+rVV10 would make the whole slab a magnet. So that method ran without spin, and its energy includes rev-vdW-DF2's change with spin, of -0.00 eV. TiBr3* has a moment in RPBE that differs from rev-vdW-DF2's by over 2 μB, so that energy may include the slab's own magnetism. The top has a moment, but r²SCAN+rVV10 would make the whole slab a magnet. So that method ran without spin, and its energy includes rev-vdW-DF2's change with spin, of -0.00 eV. The top has a moment in RPBE that differs from rev-vdW-DF2's by over 2 μB, so that energy may include the slab's own magnetism. The top had the program's warning on its electronic state: unconfirmed state. The minimum just before the top, with the reactants side by side, lies 0.23 eV below them apart, so the barrier from there is that much higher.", "rev-vdW-DF2": 0.25, "r²SCAN+rVV10": 0.3, "optB88-vdW": 0.23, "RPBE": 0.47}], "agreement": {"margin": 0.05, "all methods but RPBE": {"on_each_member's_sign": {"agree": 2, "disagree": 0}, "on_each_pair's_order": {"agree": 1, "disagree": 0}}, "all methods": {"on_each_member's_sign": {"agree": 2, "disagree": 0}, "on_each_pair's_order": {"agree": 1, "disagree": 0}}, "r²SCAN+rVV10 against rev-vdW-DF2": {"on_each_member's_sign": {"agree": 2, "disagree": 0}, "on_each_pair's_order": {"agree": 1, "disagree": 0}, "mean_difference": 0.045, "mean_absolute_difference_as_percent_of_the_mean_size": 13.6, "mean_absolute_difference_in_changes_between_members_as_percent_of_their_mean_size": 6.2}, "optB88-vdW against rev-vdW-DF2": {"on_each_member's_sign": {"agree": 2, "disagree": 0}, "on_each_pair's_order": {"agree": 1, "disagree": 0}, "mean_difference": -0.025, "mean_absolute_difference_as_percent_of_the_mean_size": 7.6, "mean_absolute_difference_in_changes_between_members_as_percent_of_their_mean_size": 6.2}, "RPBE against rev-vdW-DF2": {"on_each_member's_sign": {"agree": 2, "disagree": 0}, "on_each_pair's_order": {"agree": 1, "disagree": 0}, "mean_difference": 0.23, "mean_absolute_difference_as_percent_of_the_mean_size": 69.7, "mean_absolute_difference_in_changes_between_members_as_percent_of_their_mean_size": 12.5}}}]}